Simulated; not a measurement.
{"formula": "MnCo2", "space_group": "I4/mmm", "property": "Bader charges", "method": {"name": "r²SCAN, with Bader's analysis of the density", "program": "our DFT code", "known_error": "In our tests on over 100 crystals, our DFT code's and VASP's mean charges of an element differed by 0.01 e in the median, and by about 0.3 e at most, in perchlorates, where our DFT code's match a calculation with all the electrons."}, "notes": ["A Bader charge is not an oxidation state: in a salt it's usually smaller, and in an alloy it also counts how the atoms share the space.", "Our own script averages the atoms' charges, and gives any maximum of the density on a bond between two like atoms of a non-metal or metalloid to those atoms.", "Electrons between the atoms, as in an electride, count as an atom's unless the density has a maximum there.", "The remaining notes are on the crystal's structure and ground state.", "r²SCAN puts the magnetic metals Cr, Fe and Co too low in energy beside many of their compounds, so one that has been made can seem unstable, most of all where that element is among its competing phases.", "r²SCAN can give a metal moments that are too large, or that the real one lacks, and can choose the wrong order.", "r²SCAN's large moments on Mn made several metals' volumes over 5% too large in our tests."], "caution": "The crystal's structure or ground state is in some doubt; see the notes after the results.", "structure": {"cell": {"a": 2.853, "c": 8.674}, "sites": [["Mn", "2a", 0, 0, 0], ["Co", "4e", 0, 0, 0.3243]], "relaxed_in": "r²SCAN", "starting_structure": "a calculated one from the Alexandria database"}, "values": {"mean_charges_e": {"Mn": 0.45, "Co": -0.22}, "mean_basin_volumes_Å3": {"Mn": 11.1, "Co": 12.1}}, "ground_state": {"method": "r²SCAN", "program": "our DFT code", "energy_above_hull_meV_per_atom": 13, "magnetic_order": "ferromagnetic"}, "notes_on_the_results": {"notes": ["The remaining notes are on the crystal's structure and ground state.", "The crystal's relaxation moved far from the starting structure.", "The crystal lies 13 meV per atom above another structure of this formula, one from our own calculations in space group Cmmm."]}, "run_times": {"this_property": ["Our DFT code, r²SCAN single point with Bader charges (3 atoms, 6,561 k-points, spin-polarised): 95 s on 4 vCPUs (Intel Xeon)."]}}